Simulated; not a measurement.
{"formula": "WMo2Te2Se4", "space_group": "P3m1", "property": "spin–orbit splittings at the band edges", "method": {"name": "r²SCAN with spin–orbit coupling", "program": "dft", "known_error": "In our tests on 11 semiconductors with no atom heavier than tellurium, r²SCAN's split-off energies were typically 5% under the measured ones (in Carrier and Wei, arXiv:cond-mat/0403409), while its gaps are usually too narrow, and its spin splittings have had only one test against measurement (Sakano et al., arXiv:1205.3005)."}, "notes": ["The bands, and so the gap, were made self-consistent with spin–orbit coupling, with no atom moved.", "The remaining notes are on the crystal's structure and ground state.", "Without spin–orbit coupling, a narrow gap in r²SCAN+rVV10 of a compound of Sb, Te, Hg or Tl can be too wide as well as too narrow."], "values": {"r²SCAN_gap_without_the_coupling_eV": 0.62, "r²SCAN_gap_with_the_coupling_eV": 0.56, "valence_top_at": "H", "conduction_bottom_at": "H", "valence_spin_splitting_meV": 190, "conduction_spin_splitting_meV": 19}, "structure": {"cell": {"a": 3.375, "c": 20.874}, "sites": [["W", "1a", 0, 0, 0], ["Mo", "1a", 0, 0, 0.3411], ["Mo", "1b", "1/3", "2/3", 0.67], ["Te", "1a", 0, 0, 0.5809], ["Te", "1a", 0, 0, 0.759], ["Se", "1b", "1/3", "2/3", 0.0785], ["Se", "1b", "1/3", "2/3", 0.2628], ["Se", "1b", "1/3", "2/3", 0.4194], ["Se", "1b", "1/3", "2/3", 0.9214]], "relaxed_in": "r²SCAN+rVV10", "starting_structure": "a calculated one from the Alexandria database"}, "ground_state": {"method": "r²SCAN+rVV10", "program": "dft", "energy_above_hull_meV_per_atom": 39, "magnetic_order": "none"}, "notes_on_the_results": {"notes": ["Without the coupling, neither edge is a threefold level that lies clear of the other bands, so no split-off energy is given.", "Spins at the valence edge: the band's two branches lie 187 meV apart, with their spins along [0 0 1]. The edge is a valley away from the k-points at which time reversal makes them meet, so it has no linear coefficient. Of such points the band comes nearest to the edge at L, 49 meV lower, near which its branches part by 2αk, with α of 0.80 eV Å along [0 1 0] and next to nothing across it.", "Spins at the conduction edge: the band's two branches lie 19 meV apart, with their spins along [0 0 1]. The edge is a valley away from the k-points at which time reversal makes them meet, so it has no linear coefficient."]}, "run_times": {"this_property": ["r²SCAN single point, 2 runs (9 atoms): 13 s (98 k-points) and 21 s (242 k-points) on 4 vCPUs (AMD EPYC).", "r²SCAN single point with band energies, 2 runs (9 atoms, 144 k-points): 22 s (bands at 25 k-points) and 40 s (bands at 102 k-points) on 4 vCPUs (AMD EPYC).", "r²SCAN+SOC single point with band energies (9 atoms, 144 k-points, with a search for the band edges over many further k-points): 41 s on 16 vCPUs (AMD EPYC).", "Together these used 17 vCPU-minutes."]}}